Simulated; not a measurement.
{"formula": "Cu2MgGeTe4", "space_group": "I-42m", "property": "point defect", "of": {"defect": "Mg on Cu's site"}, "method": {"name": "HSE06 supercell at one k-point, with the atoms held where r²SCAN+rVV10 left them after a search in PBEsol, and corrected for its size", "program": "VASP 6.6.1, with our DFT code for the band gap and the permittivities, and pydefect 0.10.1 for the correction", "known_error": "This sort of defect wasn't checked systematically, but donors' levels deeper than 0.1 eV were 0.3 eV from measured ones on average, and anion vacancies' 0.5 eV."}, "notes": ["Only the nearest neighbours are listed, so longer bonds may be left out.", "A shallow level's depth isn't the hybrid's own, since the model takes its mass and permittivity from the study in r²SCAN.", "The remaining notes are on the crystal's structure and ground state.", "The ground state's two gaps alone don't show whether spin–orbit coupling has inverted the bands.", "r²SCAN+rVV10 puts Cu's and Ag's filled d levels too high, so such a compound's gap is typically 0.6 to 1.1 eV too narrow, and can close.", "With spin–orbit coupling a gap in r²SCAN+rVV10 is usually too narrow, unless the bands are inverted, so it needn't be nearer the real one than the gap without."], "caution": "Some of these results are doubtful; see the notes after them.", "structure": {"cell": {"a": 6.142, "c": 11.887}, "sites": [["Cu", "4d", 0, 0.5, 0.25], ["Mg", "2a", 0, 0, 0], ["Ge", "2b", 0, 0, 0.5], ["Te", "8i", 0.2379, 0.2379, 0.3636]], "relaxed_in": "r²SCAN+rVV10", "starting_structure": "a calculated one from the Alexandria database"}, "values": {"host_band_gap_eV": 0.88, "stable_charges": [1, 0], "transition_levels": [{"charges": "+1/0", "above_valence_band_eV": 0.85, "below_conduction_band_eV": 0.03, "kind": "shallow donor"}]}, "ground_state": {"method": "r²SCAN+rVV10", "program": "our DFT code", "energy_above_hull_meV_per_atom": 31, "magnetic_order": "none"}, "notes_on_the_results": {"notes": ["Charges from +1 to −1 were calculated, in a supercell of 48 atoms whose images lie 11.4 Å apart. There, at one mean-value k-point, away from Γ, VASP relaxed ten defect structures with PBEsol, and then, with r²SCAN+rVV10, the best at each charge that the defect held. A relaxation stops, often at its first step in the second functional, once it is predicted to gain under 4 meV more in the first or 8 meV in the second, and that gain is counted. One that runs out of steps may have up to 50 meV left. The size correction (after Kumagai and Oba) uses a static permittivity of 11.1 to 12.3 by axis, from our DFT code's perturbation theory with r²SCAN. That functional gives this crystal a direct gap of only 0.43 eV, so the permittivity is a rough one, from a coarse k-mesh that avoids the points of high symmetry.", "VASP then ran HSE06 on two of the defect's structures and on the perfect cell, with the atoms held. Those are the states that were stable in r²SCAN or might become so, and the hybrid hasn't tested any other charge. The valence-band top is the perfect cell's highest level, moved by r²SCAN's step from its k-point to the true top, and the gap of 0.9 eV is HSE06's by our DFT code. These values leave out spin–orbit coupling, which narrows the ground state's gap by 0.15 eV.", "As the Fermi level rises through the gap, the defect's charge goes from +1 to 0. (+1/0) is shallow: no deeper state of its electron was found, and a hydrogen-like model with a calculated band mass of 0.31 free-electron masses binds it by roughly 0.032 eV. No negative state was found to be stable in the gap.", "Counting from the valence-band top, the study from r²SCAN+rVV10's energies, in the same gap, has (+1/0) shallow, about 0.032 eV from the conduction-band bottom by a hydrogen-like model.", "At a charge of +1, it has 4 Te at 2.74 Å, where Cu had 4 Te at 2.56 Å.", "In HSE06 some of the charge is in a band at a charge of 0, so that state is left out.", "At a charge of −1 the extra electrons spread widely from each of the search's usual starting structures that settled in PBEsol, whose conduction band lies too low. So four distorted starting structures were relaxed again at a k-point where that band lies 0.22 eV higher. None gave a settled structure with those electrons localised in the gap. A DX centre isn't ruled out.", "These further numbers aren't settled. A state at a charge of 0 isn't counted, since some of the charge is in a band. If it is counted, then by HSE06's own states, at +1 and 0, (+1/0) lies 0.15 eV inside the conduction band. The energy of so spread an electron depends on the cell. At its one k-point, the perfect crystal's lowest empty level lies 0.38 eV above the conduction-band bottom, and the electron gains up to 0.10 eV by exchange with itself."]}, "run_times": {"this_property": ["Our DFT code, r²SCAN single point, 2 runs (8 atoms): 12 s (75 k-points) and 17 s (200 k-points) on 4 vCPUs (Intel Xeon 6975P-C).", "Our DFT code, r²SCAN single point with band energies, 3 runs (8 atoms): from 18 s (75 k-points, bands at 4 k-points) to 72 s (5×5×5 k-mesh, bands at 70 k-points) on 4 vCPUs, summing to 1.9 min.", "Our DFT code, HSE06 single point with band energies (8 atoms, 75 k-points, bands at 2 k-points): 58 s on 16 vCPUs (AMD EPYC).", "Our DFT code, HSE06 single point (8 atoms, 75 k-points): 30 s on 16 vCPUs (AMD EPYC).", "Our DFT code, r²SCAN DFPT permittivity and Born charges with their ground state (8 atoms, 32 k-points): 7.1 min on 4 vCPUs (Intel Xeon 6975P-C).", "Our DFT code, r²SCAN DFPT Γ-point phonons with their ground state (8 atoms, 32 k-points): 16 min on 4 vCPUs (AMD EPYC 9R45).", "pydefect, finite-size charge corrections, 10 runs: 2 to 3 s each on 4 vCPUs (AMD EPYC), summing to 22 s.", "Its runs, timed or not, include those on the perfect crystal, and the semilocal search for the defect's structures."]}}